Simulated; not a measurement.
{"formula": "Bi2ZnNiO6", "space_group": "P2_1/c", "property": "relaxed structure and formation energy", "method": {"name": "r²SCAN+U (U = 2.4 eV on Ni)", "program": "dft", "known_error": "On oxides and halides with a U in our tests, it missed measured formation enthalpies by 0.03 eV per atom and volumes by 1% on average. Its competing phases and elements may have used any of our builds. Put on one zero, their energies agreed within 0.13 meV per atom in nine of ten, but about one magnetic run in fifty ended in another state."}, "notes": ["The values with spin–orbit coupling rest on a further run, with no atom moved and the spins started along c. All the others leave it out. In our tests on four compounds of Pb, formation energies lay 0.12 eV per atom below measured enthalpies on average without the coupling, and 0.03 below with it.", "The hull is built from a list of measured and predicted phases of these elements, in the same method. Most of those were relaxed by a learned potential and then loosely by DFT, which in a few left the potential's cell as it was.", "The energies of the metals with a U, and of O₂, F₂ and Cl₂, each have a shift that is fitted to measured formation enthalpies.", "A label such as O1 counts that element's sites, in the structure's order.", "The formation energy is relative to rhombohedral Bi, hcp Zn, Ni's fitted energy and O₂'s fitted energy.", "Our list of phases has no other structure of this formula, so none was compared.", "r²SCAN+U can choose the wrong magnetic order, or give one to a crystal that really has none."], "caution": "Some of these results are doubtful; see the notes after them.", "structure": {"cell": {"a": 5.349, "b": 5.682, "c": 9.408, "beta": 123.74}, "sites": [["Bi", "4e", 0.2178, 0.058, 0.7335], ["Zn", "2a", 0, 0, 0], ["Ni", "2d", 0.5, 0, 0.5], ["O", "4e", 0.1287, 0.1788, 0.4543], ["O", "4e", 0.2339, 0.6965, 0.4198], ["O", "4e", 0.3898, 0.0646, 0.257]], "relaxed_in": "r²SCAN+U (U = 2.4 eV on Ni)", "before_relaxation": {"source": "a calculated one from the Open Quantum Materials Database", "space_group": "P2_1/c", "cell": {"a": 5.344, "b": 5.7, "c": 9.374, "beta": 124.73}, "sites": [["Bi", "4e", 0.2319, 0.0656, 0.7507], ["Zn", "2a", 0, 0, 0], ["Ni", "2d", 0.5, 0, 0.5], ["O", "4e", 0.1223, 0.1824, 0.4377], ["O", "4e", 0.262, 0.6874, 0.4384], ["O", "4e", 0.3877, 0.058, 0.2538]]}}, "values": {"formation_energy_eV_per_atom": -1.22, "energy_above_hull_meV_per_atom": 89, "band_gap_eV": 0.0, "states_at_fermi_level_per_eV_per_atom": 0.08, "unenhanced_sommerfeld_coefficient_mJ_per_K2_per_mol_of_atoms": 0.19, "density_g_per_cm3": 8.91, "volume_Å3_per_atom": 11.89, "magnetic_order": "antiferromagnetic", "kind_of_order_is_decided_in_this_method": true, "net_moment_μB_per_formula_unit": 0.0, "formation_energy_with_spin_orbit_eV_per_atom": -1.125, "band_gap_with_spin_orbit_eV": 0.0, "states_at_fermi_level_with_spin_orbit_per_eV_per_atom": 0.09, "dimensions_of_bonding": 3, "is_polar": false, "nearest_neighbours_Å": {"Ni–O": 2.05, "Zn–O": 2.08, "Bi–O": 2.17}, "neighbours": {"Bi": "7 O (6 at 2.17 to 2.49 and 1 at 2.81 Å) [1 more O at 3.04 Å]", "Zn": "6 O (2 at 2.08, 2 at 2.10 and 2 at 2.17 Å) [ZnO₆ octahedron, angles 82 to 98°]", "Ni": "6 O (4 at 2.05 and 2 at 2.09 Å) [NiO₆ octahedron, angles 87 to 93°]", "O1": "1 Ni at 2.05 Å, 1 Zn at 2.08 Å and 3 Bi (1 at 2.18, 1 at 2.49 and 1 at 2.81 Å)", "O2": "1 Ni at 2.09 Å, 1 Zn at 2.10 Å and 2 Bi at 2.24 and 2.45 Å", "O3": "1 Ni at 2.05 Å, 2 Bi at 2.17 and 2.29 Å and 1 Zn at 2.17 Å"}, "shortest_distances_of_other_pairs_Å": {"Bi–Zn": 3.11, "Bi–Ni": 3.21, "Bi–Bi": 3.71, "Zn–Ni": 3.9}, "lowest_mixture_of_other_formulas": [{"formula": "BiO2", "space_group": "C2/c", "share_of_atoms": 0.429, "formation_energy_eV_per_atom": -1.199, "structure_is_from": "the Materials Project"}, {"formula": "Ni7O8", "space_group": "Fm-3m", "share_of_atoms": 0.214, "formation_energy_eV_per_atom": -1.166, "structure_is_from": "our own calculations"}, {"formula": "ZnO", "space_group": "P6_3mc", "share_of_atoms": 0.2, "formation_energy_eV_per_atom": -1.71, "structure_is_from": "the Materials Project"}, {"formula": "Bi4O7", "space_group": "P-1", "share_of_atoms": 0.157, "formation_energy_eV_per_atom": -1.291, "structure_is_from": "the Materials Project"}], "energy_above_that_mixture_meV_per_atom": 89}, "notes_on_the_results": {"notes": ["DFT reaches this structure both by itself and after a learned potential has taken the relaxation's first steps. No distortion of lower symmetry was looked for, except any that an order of spins or orbitals brings, so the crystal may be unstable against one.", "The states at the Fermi level are averaged over about 0.1 eV. Its bands overlap so little that this average may be what gives it most of them, so they and the Sommerfeld coefficient are only rough.", "Through its 7 O, Bi shares a face with 1 Zn, edges with 3 Bi, 1 Zn and 3 Ni, and corners with 4 Bi, 2 Zn and 1 Ni. Through its 6 O, Zn shares faces with 2 Bi, edges with 2 Bi, and corners with 4 Bi and 6 Ni. Through its 6 O, Ni shares edges with 6 Bi, and corners with 2 Bi and 6 Zn.", "Occupations of the d shells' natural orbitals, out of 1 for each spin, with U = 2.4 eV on Ni: Ni, majority 1.00 × 2, 0.99 × 2, 0.97 and minority 1.00, 0.98 × 2, 0.17, 0.16.", "The electrons with a U may settle in several states, and this is the lowest that a search found in this cell.", "Any gap is under 0.05 eV, as the valence and conduction bands touch or nearly do. They are at most 0.04 eV apart.", "With spin–orbit coupling any gap is at most 0.03 eV.", "The crystal comes out as a metal with its U, which suits insulators: a U favours moments, and an order of charges or orbitals that would open a gap can be missed."]}, "run_times": {"relaxation_and_ground_state": ["The learned potential PET-OMat, first guess at the structure, which DFT may not use (20 atoms): 18 s on 4 vCPUs (AMD EPYC).", "r²SCAN+U single point, 6 runs (20 atoms, spin-polarised): from 13 s (24 k-points, light settings) to 21 s (36 k-points) on 4 vCPUs (AMD EPYC), summing to 1.8 min.", "r²SCAN+U single point, 14 runs: from 9 s (20 atoms, 120 k-points, light settings) to 65 s (20 atoms, 378 k-points, spin-polarised) on 16 vCPUs (AMD EPYC), summing to 7.1 min.", "r²SCAN+U search for the lowest filling of the orbitals, 3 runs (20 atoms, 12 k-points, spin-polarised, light settings): 20 to 41 s each on 4 vCPUs (AMD EPYC), summing to 98 s.", "r²SCAN+U relaxation, 4 runs (20 atoms): from 37 s (168 k-points, spin-polarised, 7 steps) to 75 s (168 k-points, spin-polarised, 6 steps) on 16 vCPUs (AMD EPYC), summing to 3.3 min.", "r²SCAN+U single point with band energies, 3 runs (20 atoms, 378 k-points, spin-polarised): from 61 s (bands at 30 k-points) to 2.0 min (bands at 457 k-points) on 16 vCPUs (AMD EPYC), summing to 4.5 min.", "r²SCAN+U single point with density of states (20 atoms, 72 k-points, 576-point k-mesh for the density of states, spin-polarised): 93 s on 16 vCPUs (AMD EPYC).", "r²SCAN+U+SOC single point with density of states (20 atoms, 72 k-points, 576-point k-mesh for the density of states): 9.4 min on 16 vCPUs (AMD EPYC).", "r²SCAN+U+SOC single point with band energies (20 atoms, 72 k-points, bands at 20 k-points): 3.0 min on 16 vCPUs (AMD EPYC).", "Together these used 7.9 vCPU-hours."]}}